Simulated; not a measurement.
{"formula": "Ce3FeAlS7", "space_group": "P6_3", "property": "band gap", "method": {"name": "HSE06, without phonons or spin–orbit coupling", "program": "dft", "known_error": "In our tests on 44 magnetic insulators of 3d metals, HSE06 missed the measured gap, mostly an edge of absorption, by 0.7 eV on average, and was usually too wide."}, "notes": ["The least direct gap is taken within one spin.", "HSE06's band edges were sought on its k-mesh, at points where the ground state's bands lie at or near their edges, and where its own levels pointed to a narrower gap. So a place that symmetry doesn't fix is usually taken from those bands, and is only rough.", "HSE06 can open a false gap in a magnetic chalcogenide, pnictide or intermetallic compound of V, Cr, Fe, Co or Ni that is really a metal, or make a real gap far too wide: in one of our tests three times the measured one.", "Excitations within a partly filled d shell can absorb light far below this gap.", "Coordinates of k are in the reciprocal axes of the conventional cell.", "The remaining notes are on the crystal's structure and ground state.", "r²SCAN leaves the 4f electron of trivalent Ce at the Fermi level, which can make an insulator a metal. A partly filled 4f shell has several states in r²SCAN, and a calculation can end in one that is up to 0.1 eV per atom above the lowest.", "r²SCAN can choose the wrong magnetic order, or give one to a crystal that really has none."], "caution": "The crystal's structure or ground state is in some doubt; see the notes after the results.", "values": {"band_gap_eV": 2.55, "gap_type": "indirect", "valence_top_at": "M", "conduction_bottom_at": "L", "least_direct_gap_eV": 2.84, "least_direct_gap_at": "near k = (0, 0, 0.33)"}, "structure": {"cell": {"a": 10.041, "c": 6.113}, "sites": [["Ce", "6c", 0.1444, 0.3741, 0], ["Fe", "2a", 0, 0, 0.3035], ["Al", "2b", "1/3", "2/3", 0.422], ["S", "2b", "1/3", "2/3", 0.7856], ["S", "6c", 0.0913, 0.2307, 0.5613], ["S", "6c", 0.0983, 0.5778, 0.2759]], "relaxed_in": "r²SCAN", "starting_structure": "a calculated one from the Materials Project"}, "ground_state": {"method": "r²SCAN", "program": "dft", "energy_above_hull_meV_per_atom": 0, "band_gap_eV": 0.48, "magnetic_order": "ferrimagnetic"}, "notes_on_the_results": {"notes": ["Both edges belong to the spin of the positive moments.", "The remaining notes are on the crystal's structure and ground state.", "Its opposed Ce and Fe moments are equal, as in an antiferromagnet, and it counts as ferrimagnetic only because the cell that was calculated lacks the symmetry that relates their sites in the structure that is given.", "In its magnetic order, a distortion strains the crystal by up to 0.6% and shifts atoms by up to 0.05 Å, which is averaged out in the structure that is given."]}, "run_times": {"this_property": ["HSE06 single point with band energies, with its SCF unconverged, 2 runs (24 atoms, 18 k-points, bands at 10 k-points, spin-polarised): 1.9 to 2.8 min each on 32 vCPUs (AMD EPYC).", "PBEsol+U single point, with its SCF unconverged, 2 runs (24 atoms, 8 k-points, spin-polarised): 9.8 to 17 min each on 4 vCPUs (AMD EPYC).", "PBEsol+U single point (24 atoms, 8 k-points, spin-polarised): 7.8 min on 16 vCPUs (AMD EPYC).", "PBEsol+U single point (24 atoms, 8 k-points, spin-polarised): 67 s on 4 vCPUs (AMD EPYC).", "PBEsol+U search for the lowest filling of the orbitals (24 atoms, 8 k-points, spin-polarised, light settings): 9.8 min on 4 vCPUs (AMD EPYC).", "HSE06 single point with band energies (24 atoms, 18 k-points, bands at 10 k-points, spin-polarised): 87 min on 32 vCPUs (AMD EPYC).", "Together these used 54 vCPU-hours."]}}